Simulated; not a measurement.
{"formula": "CuGaGeS4", "space_group": "I-4", "property": "effective masses", "method": {"name": "r²SCAN without spin–orbit coupling or phonons, as the bare bands' conductivity masses, averaged over each edge's carriers at 300 K", "program": "The DFT code and BoltzTraP2 26.3.1", "known_error": "In our tests against HSE06 with spin–orbit coupling, r²SCAN's mean masses were 8% off for the electrons of 12 semiconductors and 13% off for the holes of nine, which were mostly too light."}, "notes": ["A carrier's mass is the harmonic mean over directions.", "The distance to the next band is the least at one k-point, among the states within 0.1 eV of the edge.", "The remaining notes are on the crystal's structure and ground state.", "r²SCAN puts Cu's and Ag's filled d levels too high, so such a compound's gap is typically 0.6 to 1.1 eV too narrow, and can close."], "values": {"electron_mass_mₑ": 0.42, "electron_masses_by_direction_mₑ": {"in the ab plane": 0.39, "along c": 0.48}, "electron_density_of_states_mass_mₑ": 0.65, "effective_density_of_conduction_states_at_300_K_per_cm3": 1.3e+19, "conduction_bottom_at": "Γ", "distance_to_the_next_conduction_band_eV": 0.73, "hole_mass_mₑ": 1.3, "hole_masses_by_direction_mₑ": {"in the ab plane": 1.2, "along c": 1.4}, "hole_density_of_states_mass_mₑ": 4.2, "effective_density_of_valence_states_at_300_K_per_cm3": 2.2e+20, "valence_top_at": "Γ", "distance_to_the_next_valence_band_eV": 0.0}, "structure": {"cell": {"a": 5.246, "c": 10.254}, "sites": [["Cu", "2a", 0, 0, 0], ["Ga", "2c", 0, 0.5, 0.25], ["Ge", "2b", 0, 0, 0.5], ["S", "8g", 0.2367, 0.2533, 0.6278]], "relaxed_in": "r²SCAN", "starting_structure": "a calculated one, made by putting other elements into a structure from the Materials Project or the Crystallography Open Database and relaxing it with the learned potential PET-OMat"}, "ground_state": {"method": "r²SCAN", "program": "dft", "energy_above_hull_meV_per_atom": 2, "magnetic_order": "none"}, "run_times": {"this_property": ["r²SCAN single point with band energies, 2 runs (7 atoms, 75 k-points): 15 s (bands at 67 k-points) and 17 s (bands at 109 k-points) on 4 vCPUs (AMD EPYC).", "r²SCAN single point with band energies, 4 runs (7 atoms, 75 k-points): from 10 s (bands at 261 k-points) to 15 s (bands at 320 k-points) on 16 vCPUs (AMD EPYC), summing to 49 s.", "BoltzTraP2, band interpolation and Boltzmann transport (7 atoms, 4 bands, 696 irreducible k-points): 37 s on 4 vCPUs (AMD EPYC).", "Together these used 18 vCPU-minutes."]}}